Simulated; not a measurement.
{"film": "amorphous In–Ga oxide (In:Ga = 1:1)", "defect": "one added H", "method": "Plane-wave PAW DFT in VASP 6.6.1, with the potentials In_d, Ga_d_GW, Zn, O and H, at 450 eV, in a periodic amorphous cell of about 72 metal atoms, made self-consistent at the one k-point (¼, ¼, ¼). Each run begins with a rough one in PBEsol, which in a charged cell gives a BRMIX warning, as it starts from neutral atoms. Every run is a single point at a structure that r²SCAN relaxed in our DFT code, in a cell that a learned potential had quenched. A defect's structure is a minimum from a search about one site. It needn't be the lowest there, nor its charge the stable one. The cell has one defect for about 100 O, and a uniform background cancels any charge. Its O are matched to the perfect film's by the least movement, which also names any vacant site, and a distance from the defect is from the nearest of that site and its H. r²SCAN and LAK are meta-GGAs, and HSE06 is a screened hybrid. A shift is a core electron's binding energy, as XPS sees it, less its element's mean in the perfect cell. An initial-state shift has no hole, and is that of the depth of r²SCAN's 1s level, for the metals too. A shift with the hole comes from the cost in total energy of taking an electron from one atom's O 1s, In 3d, Ga 2p or Zn 2p shell and out of the cell, while the valence electrons relax, without spin, and the atoms and the other core electrons are held. That cost less the 1s level's depth is set against its mean over eight O, or two atoms of that metal, drawn at random from the perfect cell, and the difference is added to the initial-state shift. A defect's cell is aligned with the perfect one on the levels of the half of the atoms that lie furthest from the defect. The atoms described are any hydroxyl's O, the nearest metal to any H on metal and, where electrons are trapped, the nearby metal or pair of metals whose spheres gain most s electrons in r²SCAN. Beside an H, those must also match the metals that hold the electrons in our DFT code. If that leaves no O or no metal, the most changed one is added, which is that within 4 Å whose 1s level the defect moves most, up or down. In, Ga and Zn count as bonded to O within 2.65, 2.35 and 2.5 Å, and to H within 2.45, 2.2 and 2.25, and H to O within 1.3.", "film's_making": "The film is modelled by 8 cubic, periodic and stoichiometric cells of 180 atoms, with no surface and no hydrogen of their own. A learned potential cooled each from a melt, at 10 K/ps from 1,900 to 700 K, at no pressure. r²SCAN relaxed the cells to zero pressure, though a cube keeps a shear stress of about 1 GPa, and aged them: it put a vacancy (neutral, and +2) or a proton at each O, or a hydride beside each metal atom, relaxed, undid that and relaxed again, and kept any form that was over 0.04 eV lower with no O–O or metal–metal bond. A wider search can still find lower ones. A sputtered or ALD film isn't made so, and its structure may differ.", "known_errors": "An initial-state shift can have the wrong sign beside a defect: in our first 450 or so defects, r²SCAN's hole added 0.4 to 1.0 eV at a hydroxyl, and took 0.3 to 1.0 eV from a metal with trapped electrons, 0.2 ± 0.1 from a hydride's metal and 0.1 ± 0.2 from an O beside a vacancy. Beside a charged defect that was alone, with no free carriers, the shifts would be roughly 0.2 eV higher for each positive charge and lower for each negative one, which can be 100% of them, and that isn't added. The few drawn atoms leave the zero of the shifts with a hole unsure by about 0.04 eV, or 8% of a shift of 0.5 eV. In five defects' cells, a cutoff of 600 eV or four k-points moved r²SCAN's shifts by at most 0.01 eV, or 2% of their mean size. Between gases, such shifts were within about 5% of those of PySCF with all electrons, though each metal had only two or three gases. No larger cell was tried, and no second code has repeated a film.", "lab_check": "Against hydroxyls' measured O 1s shifts in eight crystalline hydroxides and oxyhydroxides, r²SCAN's were 14% (0.16 eV) off on average, mostly too small, which passes our bar of 25%. LAK's and HSE06's were 12% off. In amorphous InGaZnO₄, ZnGa₂O₄ and ZnAl₂O₄, seven separations of O 1s from a metal's line, less the same in that metal's own oxide, were 92% (0.23 eV) off in r²SCAN, which misses that bar, though the sources themselves scatter by 0.1 to 0.3 eV. The shifts of metal–metal bonds in GaSe and InSe had the right sign and were 33% too small, but are too few for a test. No shift at a vacancy or a hydride was checked.", "series": "XPS shifts: added H atoms in amorphous In–Ga oxide (In:Ga = 1:1)", "cell": {"name": "cell 6, site 76", "atoms_with_no_defect": "In36 Ga36 O108", "side_Å": 13.23, "film's_density_g/cm³": 6.02}, "charge": "−1", "hydrogen_is": "a hydroxyl", "atoms_within_4_Å_of_the_defect_or_described_below,_by_their_numbers_in_this_cell,_xyz_in_Å": "H 180: 0.00 0.00 0.00; O 155: 0.37 -0.17 0.93; O 107: -0.66 0.50 -1.30; Ga 53: 0.43 -1.93 1.35; Ga 58: -2.34 0.93 -0.61; Ga 50: 1.13 1.19 2.02; In 26: 0.67 2.22 -1.32; O 76: -2.77 -0.35 0.74; O 90: 0.46 2.64 1.11; O 116: -0.10 -2.93 -0.09; O 126: 2.54 1.36 -1.11; In 25: -1.35 -0.48 -3.12; O 97: -2.69 2.14 0.83; O 156: 0.35 -1.88 -2.98; O 87: 3.01 -1.85 -1.07; O 102: 2.95 1.08 2.00; O 148: -3.21 -0.24 -1.88; O 73: 0.68 0.58 3.68; O 160: 2.01 -2.44 2.14; O 132: -0.63 -2.67 2.68; In 2: 1.41 -3.15 -1.68; Ga 40: -3.21 0.77 2.18; In 4: -1.13 3.75 -2.68", "about_this_form": ["Its H is bonded as at charge +1, and metals nearby trap the two further electrons. Except in Ga-rich films with no In, such forms nearly always lie over their site's form at +1 in HSE06, even with the Fermi level at the conduction edge."], "atoms": [{"line": "O 1s of atom 155", "is": "a hydroxyl's O", "neighbours_(and_how_many_O_each_metal_has)": "Ga at 1.81 Å (4 O), Ga at 1.90 Å (4 O); H at 1.016 Å", "from_the_defect_Å": 1.02, "in_the_perfect_film": "Ga at 1.81 Å (4 O), Ga at 1.88 Å (4 O), In at 2.10 Å (5 O)", "moved_from_there_Å": 0.19, "initial-state_shift_in_r²SCAN_eV": 1.05, "of_which_the_change_from_the_perfect_film_eV": 0.6, "shift_with_the_hole_eV": {"r²SCAN": 1.81, "LAK": 1.9, "HSE06": 1.83}}, {"line": "In 3d of atom 26", "is": "a metal with a share of the trapped electrons", "neighbours": "O at 2.07, 2.17, 2.48 and 2.62 Å; nearest metal In at 2.73 Å", "from_the_defect_Å": 2.67, "in_the_perfect_film": "O at 2.01, 2.07, 2.10, 2.12 and 2.51 Å; nearest metal Ga at 3.28 Å", "moved_from_there_Å": 2.15, "s_electrons_gained_in_r²SCAN": 0.18, "initial-state_shift_in_r²SCAN_eV": 0.33, "of_which_the_change_from_the_perfect_film_eV": 0.33, "shift_with_the_hole_eV": {"r²SCAN": -0.27, "LAK": -0.26, "HSE06": -0.31}}, {"line": "In 3d of atom 4", "is": "a metal with a share of the trapped electrons", "neighbours": "O at 2.03, 2.11 and 2.27 Å; nearest metal In at 2.73 Å", "from_the_defect_Å": 4.74, "in_the_perfect_film": "O at 2.01, 2.05, 2.09 and 2.15 Å; nearest metal In at 3.16 Å", "moved_from_there_Å": 1.1, "s_electrons_gained_in_r²SCAN": 0.09, "initial-state_shift_in_r²SCAN_eV": 0.07, "of_which_the_change_from_the_perfect_film_eV": 0.0, "shift_with_the_hole_eV": {"r²SCAN": -0.48, "LAK": -0.53, "HSE06": -0.51}}], "other_atoms_within_4_Å": {"columns": "the atom (and its neighbours), its distance from the defect in Å, its initial-state shift in r²SCAN, and the change in that from the perfect film, in eV", "rows": ["O 107 (In2Ga) 1.54 0.21 0.31", "Ga 53 (4 O) 2.40 0.15 0.13", "Ga 58 (5 O) 2.59 0.02 -0.09", "Ga 50 (4 O) 2.60 0.11 0.44", "O 76 (InGa2) 2.89 -0.40 -0.05", "O 90 (In2Ga2, was InGa2) 2.90 0.34 0.73", "O 116 (InGa2) 2.93 0.26 0.02", "O 126 (In3) 3.09 -0.49 -0.09", "In 25 (6 O) 3.43 0.33 0.12", "O 97 (In2Ga2) 3.54 0.24 0.07", "O 156 (In3Ga, was In4) 3.54 -0.11 -0.24", "O 87 (In2Ga, was In3Ga) 3.69 -0.13 -0.39", "O 102 (InGa2) 3.72 -0.02 0.15", "O 148 (In3Ga) 3.73 0.09 -0.09", "O 73 (In2Ga) 3.79 -0.04 0.11", "O 160 (In2Ga) 3.82 0.01 0.12", "O 132 (InGa2) 3.84 0.36 0.07", "In 2 (5 O) 3.84 -0.21 -0.14", "Ga 40 (5 O) 3.96 -0.09 -0.01"]}, "initial-state_shifts_in_r²SCAN_of_the_cell's_107_O_other_than_a_hydroxyl's": {"mean_change_from_the_perfect_film_of_the_13_within_4_Å_eV": 0.05, "greatest_eV": {"here": 1.17, "at_the_same_sites_in_the_perfect_film": 1.15}, "number_over_+0.8_eV": {"here": 1, "at_the_same_sites_in_the_perfect_film": 1}}, "rough_addition_to_the_shifts_beside_the_defect_if_it_were_alone,_with_no_background_or_free_carriers,_as_a_point_charge_in_the_film's_calculated_static_permittivity_eV": -0.2, "mean_seconds_for_one_hole_on_16_vCPUs,_with_the_last_two_starting_from_r²SCAN's_orbitals": {"the start in PBEsol": 299, "r²SCAN": 483, "LAK": 616, "HSE06": 3148}, "run_times": ["r²SCAN ground state, with core levels and field gradients, in VASP, 2 runs (180 to 181 atoms): 664 to 665 s each on 16 vCPUs (AMD EPYC, Intel Xeon).", "single points with a core hole in r²SCAN, then LAK, then HSE06, in VASP, 3 runs (181 atoms): 4,210 to 5,217 s each on 16 vCPUs (AMD EPYC).", "LAK ground state, with core levels and field gradients, in VASP (181 atoms): 1,023 s on 16 vCPUs (AMD EPYC).", "HSE06 ground state, with core levels and field gradients, in VASP (181 atoms): 2,769 s on 16 vCPUs (Intel Xeon)."]}